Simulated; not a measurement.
{"formula": "TlC3ON3", "space_group": "C2/c", "property": "effective masses", "method": {"name": "r²SCAN without spin–orbit coupling or phonons, as the bare bands' conductivity masses, averaged over each edge's carriers at 300 K", "program": "The DFT code and BoltzTraP2 26.3.1"}, "notes": ["A carrier's mass is the harmonic mean over directions.", "The distance to the next band is the least at one k-point, among the states within 0.1 eV of the edge.", "Spin–orbit coupling on its heavy atoms can change the masses markedly.", "Coordinates of k are in the reciprocal axes of the conventional cell.", "The remaining notes are on the crystal's structure and ground state.", "The gap in r²SCAN is typically 20 to 30% too narrow, by our tests."], "caution": "Some of these results are doubtful; see the notes after them.", "structure": {"cell": {"a": 15.444, "b": 8.208, "c": 10.583, "beta": 130.44}, "sites": [["Tl", "8f", 0.1642, 0.0604, 0.323], ["C", "8f", 0.0335, 0.2771, 0.9332], ["C", "8f", 0.0707, 0.3409, 0.6205], ["C", "8f", 0.1218, 0.4721, 0.7328], ["O", "8f", 0.0727, 0.1714, 0.4587], ["N", "8f", 0.1211, 0.2861, 0.562], ["N", "8f", 0.1198, 0.2229, 0.9822], ["N", "8f", 0.1616, 0.4173, 0.3225]], "relaxed_in": "r²SCAN", "starting_structure": "a measured one from the Crystallography Open Database"}, "values": {"electron_mass_mₑ": 3.7, "electron_masses_by_direction_mₑ": {"at 15° from the normal to the ab plane": 2.0, "along b": 4.7, "at 15° from a": 10}, "electron_density_of_states_mass_mₑ": 5.4, "effective_density_of_conduction_states_at_300_K_per_cm3": 3.1e+20, "conduction_bottom_at": "near k = (0.53, 0, 0.15)", "distance_to_the_next_conduction_band_eV": 0.0, "hole_mass_mₑ": 2.6, "hole_masses_by_direction_mₑ": {"at 7° from the normal to the bc plane": 0.96, "along b": 14, "at 7° from c": 16}, "hole_density_of_states_mass_mₑ": 4.3, "effective_density_of_valence_states_at_300_K_per_cm3": 2.2e+20, "valence_top_at": "zone-boundary point k = (1, 0, 0)", "distance_to_the_next_valence_band_eV": 0.34}, "ground_state": {"method": "r²SCAN", "program": "dft", "energy_above_hull_meV_per_atom": 579, "magnetic_order": "none"}, "notes_on_the_results": {"notes": ["The conduction band comes within 0.02 eV of its bottom at the zone-boundary point k = (1, 0, 0) too."], "on_the_method": {"known_error": "We have no test on bands as narrow as its electrons', whose masses depend strongly on the functional, and whose real carriers often hop as small polarons, while in our tests the holes' masses of nine semiconductors were 13% off HSE06's."}}, "run_times": {"this_property": ["r²SCAN single point with band energies, 6 runs (32 atoms, 24 k-points): from 12 s (bands at 35 k-points) to 57 s (bands at 320 k-points) on 16 vCPUs (AMD EPYC), summing to 3.8 min.", "r²SCAN single point with band energies (32 atoms, 24 k-points, bands at 1 k-point): 14 s on 4 vCPUs (AMD EPYC).", "BoltzTraP2, band interpolation and Boltzmann transport (32 atoms, 6 bands, 613 irreducible k-points): 16 s on 4 vCPUs (AMD EPYC).", "Together these used 63 vCPU-minutes."]}}